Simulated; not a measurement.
{"step": "Ta(NH2)Br4* → TaBr4* + NH2*", "face": "ε-TaN(10-11)", "about": "Part of a network of reactions for the thermal atomic layer deposition of TaN on itself. The slab was cut from the crystal at rev-vdW-DF2's lattice (a = 5.210, c = 2.913 Å), and is 9.2 Å thick, with its lowest 58% of atoms held and N outermost. In rev-vdW-DF2 it had the lowest surface energy of 12 endings with the film's own formula, of 4 low-index faces that aren't polar, each in its smallest cell. In rev-vdW-DF2's tests of this slab with Cl, CO and an adatom, a finer k-mesh than the energies' moved an energy of adsorption by up to 0.02 eV (0.7%), a wider cell (where the site was the same) by 0.006 eV (0.3%), and more held layers by 0.03 eV (1.1%), where the percentages are of those energies' mean size. Vibrations are taken on a rigid slab, so by the reduced mass the stretch of a bond to one of its N, other than H's, can be a quarter or more too low. The film is taken to be this form of the crystal, though it may grow in another, or be amorphous.", "method": "Plane-wave PAW DFT in our DFT code. rev-vdW-DF2 made the structures and vibrations, from starts that learned potentials proposed, and r²SCAN+rVV10, optB88-vdW and RPBE are single points on those structures. optB88-vdW is close kin to rev-vdW-DF2, so their agreement shows little, and RPBE has no dispersion, so it binds large fragments too weakly. A star marks what is adsorbed. Each fragment is alone in its cell on a clean face, where a film that grows is crowded and rough. Energies are electronic, with no zero-point energy unless they say so. The slab is Ta48N48, with its lowest 56 atoms held, in a cell of 1.12 nm² by 27.5 Å, with a dipole correction. Its k-mesh is 2×2 shifted for structures and 3×3 shifted for energies, which are extrapolated from a Gaussian smearing of 0.2 eV. Each energy had a search for lower electronic states. rev-vdW-DF2's also tested for a magnet, and the other methods have spin only where it found one. Wavenumbers are with the slab held still, so by the reduced mass the stretch of a bond to one of its atoms is too low, by up to about half where that atom is much the lighter. Reactants and products are each at their lowest found, and apart, from runs that aren't among those timed here. Atoms count as bonded within 1.22 times the sum of their covalent radii plus 0.1 Å, and hollows of different stacking aren't told apart.", "search": "The learned potential PET-MAD began 18 scans and 40 guesses with the bonds half made, and refined the lowest, which it also tried at 24 other places. Another learned potential climbed from 32 copies of the lowest tops. DFT tried 1 of the lowest paths, and a lower one may exist. Moves between sites and conformers are taken to be faster than the step. One calculator jumped between all these structures, which is the likely cause of any warning on its trajectory's energy.", "known_errors": ["Against 15 barriers of small molecules on Ru, Rh, Ir and NiAl, derived from measurements (three are those of functionals that match molecular beams, one of them RPBE), the mean absolute error was 0.41 eV (46% of the mean size) in rev-vdW-DF2, 0.50 (55%) in r²SCAN+rVV10, 0.35 (39%) in optB88-vdW and 0.16 (18%) in RPBE. On average rev-vdW-DF2 put the 7 from the gas 0.56 eV (77%) too low, the 5 splittings on the surface 0.29 eV (31%) too low and the 3 recombinations 0.28 eV (22%) too high. In rev-vdW-DF2, 29 differences between them of over 0.2 eV (0.87 on average) were 58% off, and 86% had the right sign. So rev-vdW-DF2 missed our pass mark (0.2 eV and 25%, with differences under 50% off and 85% right in sign). RPBE met it. Trends between faces are barely tested. No measured case had a halogen, a precursor or a large ligand, or was on Mo or a silicide.", "In all 26 whole reactions that were checked against tabulated enthalpies (of metal halides, carbonyls and RuO₄), all four methods put the way from the gaseous precursor to the film too far uphill, by a mean 1.6 to 1.9 eV a molecule (47% to 57% of the mean size). Their spread doesn't show this error, and how it's shared among the steps is unknown.", "A random 162 steps were searched again on PET-MAD alone, about three times as hard and from another seed. In rev-vdW-DF2 its top was over 0.1 eV lower (about 14% of a typical barrier) in 24, and that much higher in 11. Only 10 of the lower ones were converged saddles that lead to the products, and those were at most 0.5 eV lower.", "As a test of the program alone, VASP made r²SCAN+rVV10 single points on the same structures for 1099 steps of smaller fragments without spin. Its barriers differed from our DFT code's by a mean 0.004 eV (0.6% of their mean size), and by at most 0.03."], "outcome": "On the lowest proposed path DFT couldn't converge this step's saddle, so the barrier is only an estimate, which may be too high or too low. The top is no stationary point: DFT relaxed it with its reacting coordinates held where PET-MAD's path was highest, and with springs on any other bond within the adsorbate that was about to part. ", "in_rev-vdW-DF2": {"apart": {"TaBr4*": "Ta to 2 N and 4 Ta; Br to 2 Ta; Br to 1 Ta (×2)", "NH2*": "N to 2 Ta"}, "at_the_top": {"bonds_to_the_slab_Å": {"Ta1–N(s)": [1.93], "Ta1–Ta(s)": [3.17, 3.35, 3.63], "Br4–Ta(s)": [2.67, 3.07], "Br5–Ta(s)": [2.77], "N6–Ta(s)": [2.2, 2.21]}, "own_bonds_Å": {"Ta1–Br2": 2.47, "Ta1–Br3": 2.49, "Ta1–Br4": 2.78, "Ta1–Br5": 2.57, "N6–H7": 1.03, "N6–H8": 1.03}, "bader_charge_e": -0.8, "bader_charges_e": {"Ta1": 1.91, "Br2": -0.5, "Br3": -0.52, "Br4": -0.59, "Br5": -0.53, "N6": -1.28, "H7": 0.36, "H8": 0.34}, "work_function_eV": {"clean": 4.28, "with_it": 4.45}, "d_band_centre_of_the_bonded_atoms_when_clean_eV": 0.94, "largest_move_of_a_slab_atom_Å": 0.19, "wavenumbers_cm-1": "6 19 42 44 55 57 72 94 112 119 149 167 194 223 239 247 426 459 536 722 826 1465 3217 3371", "structure_Å": "Ta1 0.00 0.00 1.93; Br2 0.13 2.36 2.64; Br3 0.57 -1.69 3.67; Br4 2.75 0.22 1.61; Br5 -2.55 -0.23 2.14; N6 -0.94 -2.58 0.66; H7 -1.59 -3.08 1.28; H8 -0.05 -2.52 1.19; Ta(s) -0.52 1.63 -1.26; Ta(s) 1.49 -1.06 -0.87; Ta(s) -1.88 -0.93 -0.44; N(s) -0.04 0.01 0.00; Ta(s) 3.62 1.61 -0.51; Ta(s) -0.50 -3.66 -1.21"}}, "notes": ["Ta(NH2)Br4* has no energy, as it relaxed to Ta(NH2)Br2* + 2 Br*."], "run_times": ["a search for a fragment's poses with the learned potential PET-MAD (104 atoms): 996 s on 16 vCPUs (AMD EPYC).", "a search for a step's saddles with the learned potential PET-MAD (104 atoms): 1,750 s on 16 vCPUs (AMD EPYC).", "rev-vdW-DF2 search for a saddle and its ends in our DFT code, with the learned potential PET-MAD choosing the steps, 2 runs (104 atoms): 2,159 to 3,447 s each on 16 vCPUs (AMD EPYC, Intel Xeon).", "rev-vdW-DF2 relaxation of a slab in our DFT code (96 atoms): 72 s on 16 vCPUs (AMD EPYC).", "rev-vdW-DF2 single point on a slab in our DFT code, with a search for lower electronic states, 3 runs (96 to 104 atoms): 88 to 1,090 s each on 16 vCPUs (AMD EPYC, Intel Xeon).", "r²SCAN+rVV10 single point on a slab in our DFT code, with a search for lower electronic states, 2 runs (96 to 104 atoms): 280 to 370 s each on 16 vCPUs (AMD EPYC).", "optB88-vdW single point on a slab in our DFT code, with a search for lower electronic states, 2 runs (96 to 104 atoms): 95 to 127 s each on 16 vCPUs (AMD EPYC, Intel Xeon).", "RPBE single point on a slab in our DFT code, with a search for lower electronic states, 2 runs (96 to 104 atoms): 96 to 103 s each on 16 vCPUs (AMD EPYC, Intel Xeon).", "searches for saddles and their ends with a learned potential, and not DFT (104 atoms): 47 s on one shared H100.", "rev-vdW-DF2 force constants of an adsorbate by finite differences in our DFT code, 2 runs (104 atoms): 738 to 868 s each on 16 vCPUs (AMD EPYC, Intel Xeon)."]}